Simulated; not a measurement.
{"film": "amorphous In–Ga–Zn oxide (In:Ga:Zn = 1:1:4)", "defect": "an oxygen vacancy", "method": "Plane-wave PAW DFT in VASP 6.6.1, with the potentials In_d, Ga_d_GW, Zn, O and H, at 450 eV, in a periodic amorphous cell of about 72 metal atoms, made self-consistent at the one k-point (¼, ¼, ¼). Each run begins with a rough one in PBEsol, which in a charged cell gives a BRMIX warning, as it starts from neutral atoms. Every run is a single point at a structure that r²SCAN relaxed in our DFT code, in a cell that a learned potential had quenched. A defect's structure is a minimum from a search about one site. It needn't be the lowest there, nor its charge the stable one. The cell has one defect for about 100 O, and a uniform background cancels any charge. Its O are matched to the perfect film's by the least movement, which also names any vacant site, and a distance from the defect is from the nearest of that site and its H. The O K edge is the absorption of X-rays by one O's 1s electron, in the dipole approximation, as the mean of three polarisations. The cell is made self-consistent, without spin, with a whole 1s electron or half of one taken from that O and from the cell, in the meta-GGA r²SCAN or LAK. With that density held, the empty levels are found at four special k-points. A line's energy is its level, plus the cost in total energy of the whole hole in the same functional, plus one constant for each method, which puts crystalline ZnO's highest peak at 537.6 eV, the median of seven published spectra, which span 1.1 eV. Lines are Gaussians, 1 eV wide at half height, and there are no vibrations or excitations of a second electron. Everything is for 528 to 548 eV. The edge is where the cross-section first reaches 0.25 Mb, the mean energy is weighted by it, and a peak is a maximum that stands out by 3% of the highest. An initial-state shift is the depth of r²SCAN's 1s level with no hole, less the mean in the perfect cell. For that, the levels of the half of the atoms that lie furthest from the defect are aligned with the perfect cell's. The O is the hydroxyl's, or at a vacancy the one within 4 Å whose level the vacancy changes most, up or down. It's compared with the O at the same site of the perfect film. A film's spectrum would be the mean over all its O. In, Ga and Zn count as bonded to O within 2.65, 2.35 and 2.5 Å, and to H within 2.45, 2.2 and 2.25, and H to O within 1.3.", "film's_making": "The film is modelled by 6 cubic, periodic and stoichiometric cells of 156 atoms, with no surface and no hydrogen of their own. A learned potential cooled each from a melt, at 10 K/ps from 1,900 to 700 K, at no pressure. 2 more of this film's cells were dropped for beginning to crystallise. r²SCAN relaxed the cells to zero pressure, though a cube keeps a shear stress of about 1 GPa, and aged them: it put a vacancy (neutral, and +2) or a proton at each O, or a hydride beside each metal atom, relaxed, undid that and relaxed again, and kept any form that was over 0.04 eV lower with no O–O or metal–metal bond. A wider search can still find lower ones. A sputtered or ALD film isn't made so, and its structure may differ.", "known_errors": "At three sites in r²SCAN with a whole hole, a 3×3×3 mesh in place of the four k-points changed the cross-section by 1% on average, and moved the edge and peaks by at most 0.1 eV, though a faint peak can come or go. No larger cell was tried, and no second code has repeated a spectrum.", "lab_check": "Six measured peaks of crystalline β-Ga₂O₃, In₂O₃ and Mg(OH)₂ were compared with our nearest ones. On the scale that we had fixed beforehand, from the highest peaks of ZnO and MgO, r²SCAN's with a whole hole were 1.0 eV off on average, or 30% of the peaks' spacing, which misses our bar of 15%. That matched different peaks of MgO, so after seeing the spectra we set the scale here on ZnO alone. On it the miss is 0.5 eV (15%) with a whole hole in either functional, which is no fresh test. Half a hole does as well on the oxides, but gives no separate first peak in the hydroxide. The heights weren't checked, and we found no measured spectrum of a film like these or of a defect.", "series": "O K edges: oxygen vacancies in amorphous In–Ga–Zn oxide (In:Ga:Zn = 1:1:4)", "cell": {"name": "cell 2, site 110, from a later search", "atoms_with_no_defect": "In12 Ga12 Zn48 O84", "side_Å": 12.43, "film's_density_g/cm³": 5.7}, "charge": "0", "metals_about_the_vacant_site_in_the_perfect_film": "Zn4", "atoms_within_4_Å_of_the_defect_or_described_below,_by_their_numbers_in_this_cell,_xyz_in_Å": "the vacant site: 0.00 0.00 0.00; Zn 66: -0.18 -0.34 1.52; Zn 34: 1.85 0.42 0.08; Zn 68: -1.66 0.88 -0.24; O 115: 0.55 -2.24 1.15; O 87: -1.17 2.00 -1.84; Zn 27: 0.19 -2.95 -0.63; O 72: 2.04 2.10 -0.95; O 117: -1.79 -1.31 2.15; O 102: -3.31 -0.25 -0.26; O 90: 3.22 -0.57 -1.04; O 142: 0.33 0.25 3.41; O 76: 2.83 0.93 1.72; In 9: 0.77 2.15 -2.73; O 101: -1.34 -2.92 -1.88; O 103: -2.79 2.49 0.31; Zn 60: -1.13 -3.18 1.68; O 119: 0.68 3.20 2.03; Ga 14: -3.46 -1.00 1.39; Zn 56: 1.65 1.75 3.05; Zn 40: 1.88 3.49 0.43", "about_this_form": ["In r²SCAN this form's highest filled level lies 0.3 to 0.7 eV under the conduction edge. ", "The perfect film here is a lower form of the cell, to which the search for this defect led."], "O": "atom 90", "is": "the most changed O within 4 Å", "neighbours_(and_how_many_O_each_metal_has)": "Zn at 1.92 Å (4 O), Zn at 1.97 Å (4 O), Zn at 2.03 Å (3 O), Zn at 2.04 Å (4 O)", "from_the_defect_Å": 3.44, "in_the_perfect_film": "Zn at 1.95 Å (4 O), Zn at 1.98 Å (4 O), Zn at 1.98 Å (4 O), Zn at 1.99 Å (4 O)", "moved_from_there_Å": 0.22, "initial-state_shift_in_r²SCAN_eV": 0.29, "of_which_the_change_from_the_perfect_film_eV": 0.34, "absorption_in_the_perfect_film": {"cross-section_in_Mb_at_every_0.5_eV_from_528_eV": {"r²SCAN, whole hole": "0.00 0.00 0.00 0.00 0.00 0.01 0.02 0.07 0.17 0.36 0.57 0.67 0.80 0.98 1.12 1.13 0.99 0.86 0.91 0.90 0.75 0.70 0.65 0.52 0.47 0.48 0.47 0.41 0.37 0.39 0.40 0.36 0.36 0.41 0.48 0.45 0.39 0.36 0.32 0.30 0.32", "r²SCAN, half a hole": "0.00 0.00 0.00 0.00 0.01 0.03 0.06 0.12 0.24 0.38 0.47 0.57 0.72 0.91 1.10 1.14 1.07 1.09 1.15 1.07 0.98 0.96 0.82 0.68 0.66 0.65 0.60 0.51 0.49 0.50 0.45 0.43 0.46 0.55 0.57 0.51 0.46 0.39 0.35 0.36 0.37", "LAK, whole hole": "0.00 0.00 0.00 0.00 0.00 0.01 0.03 0.08 0.20 0.39 0.57 0.66 0.81 0.99 1.11 1.08 0.92 0.83 0.90 0.86 0.70 0.67 0.61 0.50 0.46 0.47 0.45 0.40 0.35 0.37 0.38 0.35 0.34 0.41 0.47 0.44 0.38 0.35 0.31 0.29 0.31"}, "peaks_in_eV_(and_Mb)": {"r²SCAN, whole hole": "535.2 (1.15), 537.2 (0.93), 542.8 (0.41), 545.1 (0.48)", "r²SCAN, half a hole": "535.3 (1.15), 537.0 (1.15), 544.8 (0.57)", "LAK, whole hole": "535.1 (1.12), 537.1 (0.91), 542.9 (0.39), 545.1 (0.48)"}, "edge_eV": {"r²SCAN, whole hole": 532.23, "r²SCAN, half a hole": 532.03, "LAK, whole hole": 532.16}, "mean_energy_eV": {"r²SCAN, whole hole": 538.65, "r²SCAN, half a hole": 538.91, "LAK, whole hole": 538.59}}, "absorption_with_the_defect": {"cross-section_in_Mb_at_every_0.5_eV_from_528_eV": {"r²SCAN, whole hole": "0.00 0.00 0.00 0.00 0.00 0.00 0.02 0.07 0.23 0.50 0.67 0.65 0.68 0.81 1.02 1.20 1.24 1.08 0.95 0.86 0.77 0.71 0.64 0.54 0.45 0.41 0.39 0.35 0.33 0.34 0.35 0.31 0.29 0.30 0.32 0.33 0.30 0.30 0.34 0.37 0.37", "r²SCAN, half a hole": "0.00 0.00 0.00 0.00 0.00 0.02 0.05 0.17 0.35 0.50 0.55 0.57 0.62 0.75 0.98 1.21 1.28 1.26 1.25 1.17 1.06 0.97 0.86 0.72 0.62 0.57 0.50 0.46 0.45 0.45 0.41 0.37 0.36 0.37 0.38 0.34 0.32 0.36 0.38 0.38 0.39", "LAK, whole hole": "0.00 0.00 0.00 0.00 0.00 0.00 0.02 0.09 0.28 0.54 0.65 0.62 0.67 0.80 1.01 1.20 1.21 1.04 0.92 0.81 0.71 0.67 0.62 0.53 0.44 0.40 0.37 0.33 0.30 0.31 0.33 0.30 0.28 0.28 0.31 0.33 0.30 0.29 0.34 0.36 0.37"}, "peaks_in_eV_(and_Mb)": {"r²SCAN, whole hole": "535.8 (1.26), 545.4 (0.33)", "r²SCAN, half a hole": "535.9 (1.28)", "LAK, whole hole": "535.8 (1.24), 545.4 (0.33)"}, "edge_eV": {"r²SCAN, whole hole": 532.05, "r²SCAN, half a hole": 531.73, "LAK, whole hole": 531.94}, "mean_energy_eV": {"r²SCAN, whole hole": 538.34, "r²SCAN, half a hole": 538.54, "LAK, whole hole": 538.28}}, "change_from_the_perfect_film_eV": {"edge": {"r²SCAN, whole hole": -0.19, "r²SCAN, half a hole": -0.3, "LAK, whole hole": -0.22}, "mean energy": {"r²SCAN, whole hole": -0.31, "r²SCAN, half a hole": -0.37, "LAK, whole hole": -0.32}}, "run_times": ["r²SCAN ground state, with core levels and field gradients, in VASP, 2 runs (155 to 156 atoms): 481 to 546 s each on 16 vCPUs (AMD EPYC).", "r²SCAN single point with a core hole, and its absorption at that density, in VASP, 2 runs (155 to 156 atoms): 1,362 to 1,812 s each on 16 vCPUs (Intel Xeon).", "r²SCAN single point with half a core hole, and its absorption at that density, in VASP, 2 runs (155 to 156 atoms): 1,348 to 1,473 s each on 16 vCPUs (AMD EPYC, Intel Xeon).", "LAK single point with a core hole, and its absorption at that density, in VASP, 2 runs (155 to 156 atoms): 1,928 to 2,284 s each on 16 vCPUs (AMD EPYC, Intel Xeon).", "LAK ground state, with core levels and field gradients, in VASP, 2 runs (155 to 156 atoms): 656 to 814 s each on 16 vCPUs (AMD EPYC)."]}